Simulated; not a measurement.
{"formula": "TiTa2O6", "space_group": "P4_2/mnm", "property": "magnetic ground state among collinear orders", "method": {"name": "r²SCAN", "program": "dft", "known_error": "On oxides and halides that come out as metals without a U in our tests, it told rightly whether a magnet has a net moment or is an antiferromagnet in 25 of 44, and gave moments to 32 of 38 that have no magnetic order. Its competing phases and elements may have used any of our builds. Put on one zero, their energies agreed within 0.13 meV per atom in nine of ten, but about one magnetic run in fifty ended in another state."}, "notes": ["The moments are spins alone, and a site's is that within a sphere whose radius is about 0.4 of its atom's shortest bond.", "The values with spin–orbit coupling rest on a further run, with no atom moved and the spins started along c. All the others leave it out.", "Without a U, r²SCAN can turn an insulating oxide or halide with moments into a metal.", "r²SCAN can give a metal moments that are too large, or that the real one lacks, and can choose the wrong order."], "caution": "Some of these results are doubtful; see the notes after them.", "values": {"magnetic_order": "antiferromagnetic", "kind_of_order_is_decided_in_this_method": true, "net_moment_μB_per_formula_unit": 0.0, "site_moments_μB": {"Ti": [0.9, -0.9], "Ta": [0.05, -0.05]}, "with_spin_orbit": {"sizes_of_spin_moments_μB": {"Ti": 0.89}}, "without_it_on_the_same_k_points": {"sizes_of_spin_moments_μB": {"Ti": 0.9}}, "list_of_orders": [{"order": "the ground state's order (spins opposed in half of the Ti–Ti pairs at 4.78 Å and half at 5.67 Å)", "energy_meV_per_magnetic_atom": -26}, {"order": "parallel spins", "energy_meV_per_magnetic_atom": 0}, {"order": "spins opposed in all of the Ti–Ti pairs at 4.78 Å and half at 5.67 Å", "energy_meV_per_magnetic_atom": 13.6}, {"order": "spins opposed in none of the Ti–Ti pairs at 4.78 Å and all at 5.67 Å", "energy_meV_per_magnetic_atom": 17.7}]}, "structure": {"cell": {"a": 4.796, "c": 9.064}, "sites": [["Ti", "2a", 0, 0, 0], ["Ta", "4e", 0, 0, 0.3288], ["O", "4f", 0.3093, 0.3093, 0], ["O", "8j", 0.295, 0.295, 0.3276]], "relaxed_in": "r²SCAN", "starting_structure": "a calculated one from the Alexandria database"}, "ground_state": {"method": "r²SCAN", "program": "dft", "energy_above_hull_meV_per_atom": 24}, "notes_on_the_results": {"notes": ["By their coarse meshes of k-points, the list's energies can be several meV off.", "Spins are opposed in half of the Ti–Ti pairs at 4.80 Å and in half at 5.66 Å. The spins form alternating (101) layers, 4.2 Å apart.", "This is the lowest state found from 22 collinear starts. The list's distances and energies, per Ti, are from rougher runs with fewer k-points, on the structure relaxed from parallel spins. With the two compared states relaxed and with the full k-points, this state lies 33 meV per Ti below parallel spins. The list leaves out further states, from +21 up."]}}